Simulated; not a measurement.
{"formula": "La3YO6", "space_group": "Ia-3", "property": "point defect", "of": {"defect": "Cl on O's site"}, "method": {"name": "HSE06 supercell at one k-point, with the atoms relaxed from where r²SCAN left them after a search in PBEsol, and corrected for its size, with r²SCAN's changes of energy in a larger supercell of 160 atoms", "program": "VASP 6.6.1, with our DFT code for the band gap and the permittivities, and pydefect 0.10.1 for the correction", "known_error": "Twenty donors' levels were 0.13 eV from measured ones on average, but the eight deeper than 0.1 eV were 0.3 off and the worst 1.2; those tests had no larger supercell and no relaxation in the hybrid."}, "notes": ["Only the nearest neighbours are listed, so longer bonds may be left out.", "The remaining notes are on the crystal's structure and ground state.", "The gap in r²SCAN is typically 20 to 30% too narrow, by our tests."], "caution": "Some of these results are doubtful; see the notes after them.", "values": {"host_band_gap_eV": 4.53, "stable_charges": [1, 0], "further_charges_may_be_stable": true, "transition_levels": [{"charges": "+1/0", "above_valence_band_eV": null, "below_conduction_band_eV": null}]}, "structure": {"cell": {"a": 11.192}, "sites": [["La", "24d", 0.2815, 0, 0.25], ["Y", "8a", 0, 0, 0], ["O", "48e", 0.0954, 0.1343, 0.6266]], "relaxed_in": "r²SCAN", "starting_structure": "an ordered model of a disordered alloy, made by putting other elements into a structure from the Materials Project or the Crystallography Open Database and relaxing it with the learned potential PET-OMat"}, "ground_state": {"method": "r²SCAN", "program": "our DFT code", "energy_above_hull_meV_per_atom": 23, "magnetic_order": "none"}, "notes_on_the_results": {"notes": ["Charges from +1 to −1 were calculated, in a supercell of 80 atoms whose images lie 11.2 Å apart. There, at one mean-value k-point, away from Γ, VASP relaxed 14 defect structures with PBEsol, and then, with r²SCAN, the best at each charge that the defect held. A relaxation stops, often at its first step in the second functional, once it is predicted to gain under 4 meV more in the first or 8 meV in the second, and that gain is counted. One that runs out of steps may have up to 50 meV left. The size correction (after Kumagai and Oba) uses a static permittivity of 16.4.", "VASP then relaxed the perfect cell and two of the defect's structures in HSE06, on the same lattice. The perfect cell's atoms moved by up to 0.01 Å, which gained 0.02 eV, and the defect's structures were given the same moves beforehand. The valence-band top is the perfect cell's highest level, moved by r²SCAN's step from its k-point to the true top. The gap of 4.53 eV is HSE06's by our DFT code on r²SCAN's structure, plus the 0.01 eV by which relaxing widened it at the cell's k-point.", "A carrier that is widely spread in r²SCAN isn't shown to be localised in the hybrid. In so small a cell its exchange with itself and the size correction then make its level too deep, so that isn't settled.", "With r²SCAN, VASP also relaxed the states that are stable or nearly so in a larger supercell, of 160 atoms whose images lie 15.8 Å apart, and corrected them likewise. That changed their energies by −0.05 eV at +1. HSE06 wasn't run in that cell, and its energies at those charges are given the same changes.", "As the Fermi level rises through the gap, the defect's charge goes from +1 to 0. (+1/0) isn't settled, and came out 4.16 eV above the valence-band top and 0.37 eV below the conduction-band bottom. No negative state was found to be stable in the gap.", "Counting from the valence-band top, the study from r²SCAN's energies, in HSE06's gap of 4.52 eV on r²SCAN's structure, has (+1/0) not settled.", "At a charge of +1, it has 1 Y at 2.63 Å, 3 La at 2.69 to 2.94 Å and 2 O at 2.97 to 3.04 Å, where O had 1 Y at 2.32 Å, 3 La at 2.42 to 2.45 Å and 1 O at 2.96 Å, and lies 0.4 Å off the site. At a charge of 0, with one unpaired electron and 61% of the atoms' spin on three La, it has 1 Y at 2.64 Å, 3 La at 2.70 to 2.93 Å and 2 O at 2.95 to 3.05 Å, where O had 1 Y at 2.32 Å, 3 La at 2.42 to 2.45 Å and 1 O at 2.96 Å, and lies 0.4 Å off the site.", "The defect's own relaxation in HSE06 gained 0.02 eV at +1 and 0.02 eV at 0. At a charge of 0 the hybrid started from a structure that may spread the electron too far in so polar a crystal, so its level may be deeper.", "The following capture's numbers are only for information, and aren't settled, since its level isn't. At a charge of 0 the defect can capture a hole from the valence-band top, which frees 4.16 eV. The atoms then move, by 2.5 amu^½ Å in mass-weighted distance, and give 0.83 eV to phonons, so the emission peaks at 3.33 eV. Of that relaxation, 0.23 eV is the correction for the cell's size, mostly for the ions' polarisation beyond it. The motion and its forces are only those within the cell. By the forces that set off that motion, the phonons' mean energy is 49 meV, and so the Huang–Rhys factor is 17. That makes the band 0.48 eV wide at half its height in the cold, and 0.55 eV at 300 K. The two states' parabolas cross 3.3 eV up, which is the classical barrier to capture without light. Any error in HSE06's gap passes into these energies.", "Much of the conduction-band bottom lies on La, whose 4f levels r²SCAN misplaces, so the defect's levels are less sure than usual. At a charge of −1 the extra electrons spread widely from each of the search's usual starting structures that settled in PBEsol, whose conduction band lies too low. So four distorted starting structures were relaxed again at a k-point where that band lies 0.46 eV higher. The lowest structure that kept those electrons localised gave no such state back at the usual k-point, with its atoms held. A DX centre isn't ruled out.", "HSE06 often makes so wide a gap too narrow, by a few tenths of an eV or, in the widest, by over 2 eV, so levels may lie further from one edge or both than is given, and one just inside the true gap may be missed.", "The remaining notes are on the crystal's structure and ground state.", "Another structure of this formula, one built by analogy in space group R-3, lies 20 meV per atom below the crystal."]}, "run_times": {"this_property": ["Our DFT code, r²SCAN single point (40 atoms, 3×3×3 k-mesh): 16 s on 4 vCPUs (AMD EPYC).", "Our DFT code, HSE06 single point with band energies (40 atoms, 2×2×2 k-mesh, bands at 1 k-point): 2.9 min on 16 vCPUs (AMD EPYC).", "Our DFT code, r²SCAN single point with band energies (40 atoms, 3×3×3 k-mesh, bands at 4 k-points): 8 s on 16 vCPUs (AMD EPYC).", "Our DFT code, r²SCAN DFPT Γ-point phonons, permittivity and Born charges with their ground state (40 atoms, 3×3×3 k-mesh, further k-points of its own for the field's response): 2.1 min on 16 vCPUs (AMD EPYC).", "pydefect, finite-size charge corrections, 25 runs: 2 to 5 s each on 4 vCPUs, summing to 79 s.", "Its runs, timed or not, include those on the perfect crystal, and the semilocal search for the defect's structures."]}}